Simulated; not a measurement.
{"formula": "RbTlGeS3", "space_group": "C2/m", "property": "electric field gradients and quadrupole couplings", "method": {"name": "r²SCAN+rVV10", "program": "dft", "known_error": "In our tests on 74 crystals, 83 quadrupole couplings of various elements lay typically 10% from the measured ones, and within 25% four times in five, though small ones can be far off."}, "notes": ["The gradients are for atoms at rest. Vzz is the tensor's principal value of largest size. A coupling is the size of eQVzz/h, for the isotope's tabulated quadrupole moment Q (Stone, IAEA, INDC(NDS)-0833, 2021). A site's number counts its element's sites in the structure's order.", "Spin–orbit coupling is left out, which can move the gradients at and beside Tl. In our tests it moved some heavy elements' by next to nothing, and Bi's in Bi₂Se₃ by over half.", "We haven't compared a gradient at Tl with measurement, so the known error doesn't cover it.", "The remaining notes are on the crystal's structure and ground state.", "The gap in r²SCAN+rVV10 is typically 20 to 30% too narrow, by our tests."], "caution": "Some of these results are doubtful; see the notes after them.", "structure": {"cell": {"a": 12.911, "b": 6.745, "c": 9.462, "beta": 124.55}, "sites": [["Rb", "4i", 0.2035, 0, 0.8263], ["Tl", "4i", 0.4013, 0, 0.6125], ["Ge", "4i", 0.117, 0, 0.1887], ["S", "4g", 0, 0.248, 0], ["S", "4i", 0.1109, 0, 0.4126], ["S", "4i", 0.3055, 0, 0.2444]], "relaxed_in": "r²SCAN+rVV10", "starting_structure": "a calculated one from the Open Quantum Materials Database"}, "values": {"sites": {"Rb": {"Vzz_1e21_V_per_m2": 3.08, "asymmetry": 0.19, "Vzz_axis": "at 55° to its shortest bond (to S)", "isotope": "87Rb", "quadrupole_coupling_size_MHz": 9.96, "highest_NQR_line_MHz": 5.01}, "Tl": {"Vzz_1e21_V_per_m2": -11.7, "asymmetry": 0.24}, "Ge": {"Vzz_1e21_V_per_m2": 7.22, "asymmetry": 0.91, "isotope": "73Ge", "quadrupole_coupling_size_MHz": 34.2, "highest_NQR_line_MHz": 5.3}, "S1": {"Vzz_1e21_V_per_m2": -14.0, "asymmetry": 0.63, "isotope": "33S", "quadrupole_coupling_size_MHz": 23.6, "highest_NQR_line_MHz": 12.5}, "S2": {"Vzz_1e21_V_per_m2": 14.3, "asymmetry": 0.13, "isotope": "33S", "quadrupole_coupling_size_MHz": 24.1, "highest_NQR_line_MHz": 12.1}, "S3": {"Vzz_1e21_V_per_m2": 15.3, "asymmetry": 0.21, "isotope": "33S", "quadrupole_coupling_size_MHz": 25.7, "highest_NQR_line_MHz": 12.9}}}, "ground_state": {"method": "r²SCAN+rVV10", "program": "dft", "energy_above_hull_meV_per_atom": 0, "magnetic_order": "none"}, "notes_on_the_results": {"notes": ["Where the asymmetry is near 1, Vzz's sign and axis say little.", "The remaining notes are on the crystal's structure and ground state.", "The crystal's relaxation began in space group P-1 with 12 atoms in the primitive cell, and ended within 0.03 Å of the higher symmetry of space group C2/m."]}, "run_times": {"this_property": ["r²SCAN+rVV10 single point with electric field gradients (12 atoms, 120 k-points): 24 s on 16 vCPUs (Intel Xeon)."]}}